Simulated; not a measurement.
{"material": "amorphous Si₈₃La₁₇ oxynitride with 66% N", "family": "silicate glasses and oxynitrides", "design": {"base": "Si", "second": "La", "second_percent": 17, "third": null, "third_percent": 0, "fourth": null, "fourth_percent": 0, "nitrogen": 66}, "nominal_atomic_percent": {"La": 6.97, "N": 38.95, "O": 20.06, "Si": 34.02}, "method": "One cell of this glass, which learned potentials quenched from the melt and DFT then relaxed. One cell's values scatter about the glass's. Springs kept the hot anions from pairing. So fast a quench leaves more disorder than a real glass has, and the composition may really crystallise or unmix. VASP then calculated the cells in r²SCAN+rVV10 at one k-point, without spin. A cell counts as relaxed if no force is over 0.15 eV/Å. A learned potential proposes how the ions follow a strain or a field, and directions in which it slides are pinned. That can leave one cell's modulus a fifth too high. The moduli are Voigt's averages, an upper bound. Neighbours are counted within 1.32 times the cation's usual distance to its three nearest anions, and their means are over the cations. The mean bond length averages each kind of bond's median. The formation energy is from the elements' crystals and molecules, whose runs had their own cutoff and k-meshes, with no correction. The electrons' responses are plain r²SCAN's. The spectrum is of independent electrons on a finer mesh, with the empty bands raised by HSE06's shift. Tauc's line is fitted where α is 30,000 to 200,000 per cm, and no gap is given where it ends well below the cells' lowest transitions. The index is at 633 nm, from ε∞ in a finite field, with that spectrum's dispersion.", "check_against_measurements": {"summary": "Against measurements on dense films and bulk glasses of oxides and oxynitrides, this method's mean error, and its root-mean-square error in a change, were: density 1% low and 5% (45 cases); Young's modulus 18% low and 21% (29 cases); index 1% high and 3% (34 cases); dielectric constant κ 3% low and 37% (76 cases); Tauc gap 13% low and 23% (31 cases, and 1 with no value). Over amorphous materials of all sorts, they were 1% high and 2% for 50 bond lengths, and 1% high and 13% for 53 coordination numbers. No formation energy or thermal conductivity was compared.", "properties": {"density": {"bar": "met", "least_change_taken_as_resolved": "12%"}, "Young's modulus": {"bar": "missed, with an error in a change of 21% (23% among films), against a bar of 11% and 64% for predicting no change", "least_change_taken_as_resolved": "26%"}, "refractive index": {"bar": "missed, with an error in a change of 4.1% among films, against a bar of 3.5% and 19% for predicting no change", "least_change_taken_as_resolved": "7%"}, "dielectric constant κ": {"bar": "missed, with an error in a change of 37% (45% among films), against a bar of 15% and 90% for predicting no change", "least_change_taken_as_resolved": "57%"}, "Tauc gap": {"bar": "missed, with an error in a change of 23%, against a bar of 9% and 39% for predicting no change", "least_change_taken_as_resolved": "26%"}, "mean bond length": {"bar": "missed, with an error in a change of 2.7% among films, against a bar of 2% and 22% for predicting no change", "least_change_taken_as_resolved": "4%"}, "mean coordination number": {"bar": "missed, with an error in a change of 13% (15% among films), against a bar of 10% and 69% for predicting no change", "least_change_taken_as_resolved": "17%"}}}, "atoms_in_the_cell": {"La": 7, "N": 39, "O": 20, "Si": 34}, "density_g_per_cm3": 3.63, "youngs_modulus_gpa": 121.8, "mean_coordination": 4.463, "mean_bond_length_angstrom": 1.954, "formation_energy_ev_per_atom": -1.78, "static_dielectric_constant": 12.046, "refractive_index": 1.96, "tauc_gap_ev": 4.029, "bulk_modulus_gpa": 93.85, "shear_modulus_gpa": 47.441, "electronic_dielectric_constant": 3.731, "hse06_gap_between_levels_at_gamma_ev": 3.515, "failures": [], "structure_from_the_learned_potential": {"cubic_cell_side_angstrom": 10.866, "positions_angstrom": {"La": [[1.705, 5.087, 4.409], [1.404, 2.089, 0.733], [2.338, 1.895, 7.171], [9.336, 0.106, 2.052], [9.6, 7.704, 4.962], [4.148, 9.167, 1.408], [9.211, 1.255, 5.932]], "N": [[3.724, 4.303, 5.272], [2.198, 1.401, 9.358], [7.535, 9.455, 1.45], [5.59, 3.304, 3.255], [10.784, 8.136, 0.352], [9.211, 1.295, 10.558], [6.139, 3.837, 5.982], [4.23, 1.6, 5.209], [8.138, 3.889, 10.184], [4.17, 5.327, 7.863], [8.454, 8.305, 9.738], [4.998, 0.744, 2.628], [6.222, 4.866, 0.904], [10.527, 2.529, 2.902], [8.817, 6.229, 0.664], [8.152, 7.23, 3.17], [0.138, 0.426, 4.531], [4.267, 6.471, 10.033], [6.152, 7.599, 0.638], [6.139, 10.602, 7.272], [6.312, 9.871, 9.659], [0.118, 10.285, 9.369], [6.632, 1.872, 0.943], [4.129, 0.28, 0.123], [6.913, 5.96, 8.341], [9.771, 5.988, 8.962], [3.276, 7.279, 4.641], [8.598, 4.458, 2.334], [10.476, 8.264, 7.68], [10.769, 6.524, 2.85], [1.44, 10.415, 6.793], [8.702, 10.606, 8.155], [7.964, 1.739, 3.414], [4.016, 5.485, 1.691], [5.636, 6.534, 5.831], [0.613, 10.8, 1.216], [2.816, 10.163, 4.192], [5.455, 8.012, 3.108], [7.743, 8.318, 6.879]], "O": [[2.305, 1.65, 3.185], [2.298, 9.457, 10.373], [8.852, 3.601, 4.943], [1.756, 4.154, 1.992], [1.94, 8.279, 2.379], [8.15, 5.869, 5.94], [5.166, 7.97, 8.075], [0.918, 8.677, 4.746], [8.03, 10.201, 5.128], [0.19, 6.023, 6.295], [4.17, 2.881, 1.01], [3.764, 10.21, 8.437], [2.527, 4.487, 10.239], [1.726, 6.446, 0.673], [1.645, 6.367, 8.528], [10.449, 1.685, 7.921], [1.076, 2.858, 5.252], [6.965, 1.692, 9.09], [8.464, 3.898, 7.483], [5.462, 9.057, 5.432]], "Si": [[7.793, 4.249, 6.011], [9.0, 3.114, 3.294], [6.928, 8.055, 2.302], [5.018, 4.069, 1.846], [3.67, 0.811, 3.843], [7.913, 4.769, 0.774], [0.705, 9.686, 0.011], [2.396, 8.481, 3.97], [0.777, 7.324, 1.64], [2.991, 5.617, 9.128], [4.828, 5.067, 6.27], [7.041, 6.768, 6.777], [1.307, 10.261, 5.114], [2.522, 5.087, 0.967], [4.91, 3.117, 4.867], [9.894, 0.729, 9.11], [4.933, 1.407, 0.956], [7.089, 0.153, 8.62], [6.823, 9.642, 6.036], [4.943, 7.669, 4.679], [5.267, 6.433, 8.646], [0.811, 1.898, 3.942], [3.036, 0.034, 9.754], [0.606, 9.624, 7.925], [5.222, 9.56, 8.335], [8.814, 8.844, 8.173], [8.35, 4.898, 8.788], [9.567, 7.163, 10.363], [6.451, 1.845, 2.744], [7.15, 8.85, 10.773], [5.197, 6.196, 0.59], [0.137, 6.51, 7.829], [9.168, 6.142, 2.36], [7.757, 2.191, 10.459]]}}, "structure_relaxed_by_dft": {"cubic_cell_side_angstrom": 10.851, "positions_angstrom": {"La": [[1.66, 5.03, 4.39], [1.293, 2.125, 0.676], [2.465, 1.927, 7.167], [9.348, 0.033, 2.142], [9.582, 7.711, 4.997], [4.141, 9.197, 1.438], [9.331, 1.287, 5.984]], "N": [[3.704, 4.273, 5.26], [2.202, 1.417, 9.343], [7.507, 9.469, 1.442], [5.586, 3.29, 3.245], [10.764, 8.146, 0.387], [9.186, 1.28, 10.593], [6.114, 3.831, 5.978], [4.258, 1.576, 5.186], [8.137, 3.882, 10.189], [4.141, 5.333, 7.845], [8.448, 8.302, 9.739], [4.982, 0.742, 2.596], [6.218, 4.879, 0.918], [10.519, 2.556, 2.908], [8.829, 6.214, 0.681], [8.17, 7.285, 3.163], [0.121, 0.369, 4.423], [4.253, 6.471, 10.023], [6.148, 7.602, 0.631], [6.145, 10.593, 7.222], [6.296, 9.862, 9.611], [0.116, 10.277, 9.362], [6.604, 1.882, 0.926], [4.144, 0.27, 0.093], [6.891, 5.953, 8.339], [9.741, 5.99, 8.954], [3.286, 7.24, 4.647], [8.574, 4.465, 2.366], [10.46, 8.258, 7.674], [10.764, 6.515, 2.883], [1.365, 10.467, 6.749], [8.693, 10.596, 8.155], [7.963, 1.711, 3.381], [3.996, 5.48, 1.679], [5.625, 6.519, 5.825], [0.647, 10.806, 1.221], [2.825, 10.13, 4.177], [5.435, 7.952, 3.077], [7.744, 8.298, 6.874]], "O": [[2.313, 1.645, 3.182], [2.304, 9.44, 10.347], [8.827, 3.562, 4.956], [1.743, 4.131, 1.987], [1.957, 8.247, 2.384], [8.139, 5.848, 5.934], [5.13, 7.975, 8.037], [0.931, 8.637, 4.758], [8.13, 10.169, 5.146], [0.173, 5.999, 6.287], [4.153, 2.896, 0.988], [3.746, 10.232, 8.384], [2.502, 4.48, 10.219], [1.69, 6.418, 0.674], [1.628, 6.359, 8.517], [10.385, 1.736, 7.986], [1.045, 2.761, 5.28], [6.961, 1.703, 9.072], [8.445, 3.883, 7.485], [5.53, 9.038, 5.36]], "Si": [[7.771, 4.229, 6.014], [8.974, 3.096, 3.299], [6.915, 8.052, 2.283], [5.012, 4.073, 1.845], [3.676, 0.8, 3.824], [7.906, 4.766, 0.791], [0.714, 9.681, 0.017], [2.407, 8.442, 3.982], [0.774, 7.313, 1.657], [2.981, 5.622, 9.119], [4.798, 5.061, 6.258], [7.03, 6.752, 6.771], [1.298, 10.245, 5.075], [2.508, 5.07, 0.962], [4.91, 3.103, 4.852], [9.859, 0.724, 9.143], [4.909, 1.421, 0.931], [7.075, 0.17, 8.581], [6.867, 9.633, 6.006], [4.949, 7.638, 4.661], [5.244, 6.444, 8.631], [0.809, 1.859, 3.91], [3.034, 0.04, 9.732], [0.601, 9.631, 7.906], [5.208, 9.567, 8.284], [8.804, 8.833, 8.173], [8.327, 4.889, 8.788], [9.559, 7.164, 10.367], [6.446, 1.829, 2.717], [7.128, 8.861, 10.746], [5.186, 6.202, 0.596], [0.12, 6.505, 7.822], [9.159, 6.147, 2.38], [7.745, 2.185, 10.458]]}}, "run_times": ["melt and quench on the learned potential PET-MAD-S 1.6 (with VASP's single points, to correct its pressure), 6 runs (100 atoms): 5,466 to 6,110 s each on 4 vCPUs (AMD EPYC, Intel Xeon).", "r²SCAN+rVV10 relaxation in VASP, 6 runs (100 atoms): 366 to 1,448 s each on 16 vCPUs (AMD EPYC, Intel Xeon).", "r²SCAN response to a field in VASP, 4 runs (100 atoms): 1,220 to 3,345 s each on 16 vCPUs (AMD EPYC, Intel Xeon).", "r²SCAN+rVV10 force constants in VASP, 4 runs (100 atoms): 576 to 861 s each on 16 vCPUs (AMD EPYC, Intel Xeon).", "r²SCAN+rVV10 elastic constants in VASP, 6 runs (100 atoms): 961 to 1,988 s each on 16 vCPUs (AMD EPYC, Intel Xeon).", "HSE06 levels in VASP, 4 runs (100 atoms): 222 to 311 s each on 16 vCPUs (AMD EPYC).", "r²SCAN optical spectrum in VASP, 4 runs (100 atoms): 490 to 1,021 s each on 16 vCPUs (AMD EPYC, Intel Xeon)."]}